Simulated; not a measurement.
{"formula": "NiGe", "space_group": "Pnma", "property": "dilute substitutional solute", "of": {"solute": "B", "on_the_site_of": "Ge"}, "method": {"name": "r²SCAN supercell, relaxed in a fixed cell and corrected for its strain", "program": "dft", "known_error": "In pure non-magnetic metals, plain r²SCAN missed 22 measured heats of solution by 0.13 eV on average and up to 0.5, 32 changes of volume by 0.6 Å³ and up to 3.8, with transition metals' the worst, and 18 bindings with a vacancy by 0.07 eV and up to 0.2, and all three heats at saturation were 0.3 to 0.7 eV too high; no compound was checked."}, "notes": ["One atom of B took the place of one of Ge in a supercell of 64 atoms that repeats every 10.5 Å, and the atoms were relaxed in the fixed cell.", "No site between the atoms was calculated, and B usually prefers one in a metal. Each relaxation kept its starting symmetry, so a lower form with less would have been missed. Zero-point motion and the entropy of vibrations are left out."], "structure": {"cell": {"a": 5.317, "b": 3.443, "c": 5.807}, "sites": [["Ni", "4c", 0.0049, 0.25, 0.1924], ["Ge", "4c", 0.1906, 0.25, 0.5857]], "relaxed_in": "r²SCAN", "starting_structure": "a measured one from the Crystallography Open Database"}, "values": {"replaces": "Ge", "heat_of_solution_from_its_element_eV": 0.95, "chemical_potential_of_the_replaced_atom_for_that_heat_from_its_element_eV": -0.23, "heat_of_solution_at_saturation_eV": 1.15, "change_of_volume_Å3_per_solute_atom": -7.7}, "ground_state": {"method": "r²SCAN", "program": "dft", "energy_above_hull_meV_per_atom": 0, "magnetic_order": "none"}, "notes_on_the_results": {"notes": ["Its heat of solution on Ge is 0.95 eV, counted from α-rhombohedral B (space group R-3m). That is for the growth of the host that favours the solute most, with a chemical potential, counted from the element at 0 K, of −0.23 eV for Ge, in equilibrium with solid Ni₃Ge₂ (structure by analogy). At saturation the heat on Ge is 1.15 eV, with chemical potentials, counted from the elements at 0 K, of −0.01 eV for B and −0.04 eV for Ge, in equilibrium with solid GeB₃ (structure by analogy) and solid Ni₄B₃ from the Materials Project. The higher that is, the less dissolves there. The other elements' sites weren't calculated, and may be cheaper.", "Relaxing moves the nearest atoms: 6 Ni by up to 0.39 Å inwards. By the cell's stress and the host's bulk modulus, each atom of B would shrink the crystal by 7.7 Å³, or 58% of a mean atom's volume. For the fixed cell's strain, 0.02 eV has been taken off its energy there. No moment was put on the solute."]}, "run_times": {"this_property": ["Choice of a supercell: 3 s on 16 vCPUs (Intel Xeon).", "r²SCAN single point, 5 runs: from 8 s (8 atoms, 1,536 k-points) to 4.3 min (64 atoms, 192 k-points) on 16 vCPUs (AMD EPYC), summing to 6.2 min.", "r²SCAN relaxation in a fixed cell, 2 runs (64 atoms, 3×3×3 k-mesh): 87 s (5 steps) and 2.1 min (7 steps) on 16 vCPUs (AMD EPYC).", "Together these used 2.6 vCPU-hours.", "Its runs, timed or not, include those on the perfect crystal, but not any shared ones behind its elements' energies and its competing phases."]}}